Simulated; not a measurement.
{"formula": "CoIr5", "space_group": "Cmmm", "property": "magnetocrystalline anisotropy and orbital moments", "method": {"name": "r²SCAN with spin–orbit coupling, in the projected form, by second variation, summed by tetrahedra", "program": "dft", "known_error": "On 20 ferromagnetic metals in our tests, given their measured structures and orders, it had the measured easy direction for 16 and the anisotropy constant within a factor of two for 10, but another order can reverse its sign. r²SCAN has no unique form for spins that can tilt. On 60 random magnets with small cells, in the DFT code but with smearing, older PAW data and coarser k-meshes, the spin–orbit part in its multicollinear form, which we trust less, differed from the projected form's by a median of 21%, and had the other sign for 6. In the projected form, second variation came within 10% of self-consistent runs for 56 of the 58 of those that had both."}, "notes": ["In the calculated order, spins are opposed in half of the Co–Co pairs at 3.81 Å and in all at 5.38 Å. The real crystal's pattern can be another.", "With so heavy an element, second variation can be a third off a self-consistent result.", "The anisotropy is for 0 K, and includes the dipolar energy. We haven't tested the orbital moments against measurements.", "An element's sites are numbered as they come in the structure.", "The remaining notes are on the crystal's structure and ground state.", "r²SCAN puts the magnetic metals Cr, Fe and Co too low in energy beside many of their compounds, so one that has been made can seem unstable, most of all where that element is among its competing phases.", "r²SCAN can give a metal moments that are too large, or that the real one lacks, and can choose the wrong order."], "values": {"anisotropy_constant_MJ_per_m3": 3.6, "anisotropy_energy_meV_per_magnetic_atom": 1.9, "easy_axis": "a", "hard_axis": "c", "direction_is_clear_of_the_k_point_error": true, "orbital_moments_μB": {"spins along a": {"Co": 0.063, "Ir2": 0.007}, "spins along b": {"Co": 0.053, "Ir2": 0.006}}}, "structure": {"cell": {"a": 3.813, "b": 11.408, "c": 3.798}, "sites": [["Co", "2a", 0, 0, 0], ["Ir", "2c", 0.5, 0, 0.5], ["Ir", "4i", 0, 0.3322, 0], ["Ir", "4j", 0, 0.1639, 0.5]], "relaxed_in": "r²SCAN", "starting_structure": "a calculated one from the Alexandria database"}, "ground_state": {"method": "r²SCAN", "program": "dft", "energy_above_hull_meV_per_atom": 15, "magnetic_order": "antiferromagnetic"}, "notes_on_the_results": {"notes": ["Spin–orbit coupling is added to the collinear state by second variation. In r²SCAN the spin moments within atomic spheres are Co ±2.04, Ir2 ±0.06 μB.", "The easiest direction is a. Spins along b cost 1.86 meV per magnetic atom more, and along c, the hardest, 3.64. The barrier between the first two is K = 3.60 MJ/m³, to within about 0.15 from the k-points and how they are summed.", "In meV per magnetic atom, the energy along b less that along a is made of +1.70 from spin–orbit coupling in second variation with smearing, +0.15 from removing the smearing and +0.01 from the dipolar fields between the atoms (without a sample's shape). Half the change in each element's spin–orbit energy is Co +0.33, Ir +1.35. That splits what two elements cause together equally between them, and would add up to the first part if second order were exact.", "Orbital moments are means over a site's atoms, projected on orthogonalised (Löwdin) atomic orbitals, in second variation, and positive where parallel to the atom's spin.", "The dipolar part is summed over the spin density of the run without spin–orbit coupling. It leaves out each atom's field on itself, taking an atom to be all the points that lie nearest to it.", "In its projected form, r²SCAN sees the spin density only along the direction that is being tested, so a tilt of the spins away from that direction has no exchange field.", "The finest k-mesh has 10,125 points. The directions' energies are summed on it by tetrahedra, which have no smearing but converge more slowly with the k-mesh. The density, the spin and orbital moments and the elements' shares have a Gaussian smearing of 0.1 eV. The PAW data and the cutoff, of 627 eV, are the defaults of the DFT code."]}, "run_times": {"this_property": ["r²SCAN single point (12 atoms, 375 k-points, spin-polarised): 86 s on 8 vCPUs (Intel Xeon).", "NumPy and SciPy, dipolar sum over the spin density: 12 s on 8 vCPUs (Intel Xeon).", "r²SCAN single point with force-theorem magnetic anisotropy, continued from the converged state, 2 runs (12 atoms, 375 k-points, spin-polarised): 17 min (3,000-point k-mesh for the non-self-consistent bands) and 36 min (10,125-point k-mesh for the non-self-consistent bands) on 8 vCPUs (Intel Xeon).", "Together these used 7.2 vCPU-hours."]}}